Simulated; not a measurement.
{"formula": "ZrAl2Si", "space_group": "I-4m2", "property": "relaxed structure and formation energy", "method": {"name": "r²SCAN", "program": "dft", "known_error": "On alloys and other crystals with few anions or none in our tests, it missed measured formation enthalpies by 0.05 eV per atom and volumes by 1.5% on average. Its competing phases and elements may have used any of our builds. Put on one zero, their energies agreed within 0.13 meV per atom in nine of ten, but about one magnetic run in fifty ended in another state."}, "notes": ["A learned potential took the relaxation's first steps, and DFT finished it. No distortion of lower symmetry was looked for, except any that an order of spins or orbitals brings, so the crystal may be unstable against one.", "The hull is built from a list of measured and predicted phases of these elements, in the same method. Most of those were relaxed by a learned potential and then loosely by DFT, which in a few left the potential's cell as it was.", "In our tests the cohesive energies of 22 transition metals missed by 0.4 eV per atom on average, and a compound carries its elements' errors in proportion.", "The states at the Fermi level are averaged over about 0.1 eV.", "A label such as Al1 counts that element's sites, in the structure's order.", "The formation energy is relative to ω-Zr (lower in r²SCAN than its usual form), fcc Al and diamond Si.", "The relaxed crystal is itself among the listed phases, one from the Materials Project."], "structure": {"cell": {"a": 3.897, "c": 8.647}, "sites": [["Zr", "2a", 0, 0, 0], ["Al", "2b", 0, 0, 0.5], ["Al", "2c", 0, 0.5, 0.25], ["Si", "2d", 0, 0.5, 0.75]], "relaxed_in": "r²SCAN", "before_relaxation": {"source": "a calculated one from the Materials Project", "space_group": "I-4m2", "cell": {"a": 3.918, "c": 8.69}, "sites": [["Zr", "2a", 0, 0, 0], ["Al", "2b", 0, 0, 0.5], ["Al", "2c", 0, 0.5, 0.25], ["Si", "2d", 0, 0.5, 0.75]]}}, "values": {"formation_energy_eV_per_atom": -0.462, "energy_above_hull_meV_per_atom": 52, "cohesive_energy_eV_per_atom": 4.85, "band_gap_eV": 0.0, "states_at_fermi_level_per_eV_per_atom": 0.21, "unenhanced_sommerfeld_coefficient_mJ_per_K2_per_mol_of_atoms": 0.5, "density_g_per_cm3": 4.38, "volume_Å3_per_atom": 16.42, "magnetic_order": "none", "dimensions_of_bonding": 3, "is_polar": false, "nearest_neighbours_Å": {"Al–Si": 2.76, "Zr–Al": 2.76}, "neighbours": {"Zr": "8 Al (4 at 2.76 and 4 at 2.91 Å) and 4 Si at 2.91 Å [cuboctahedron]", "Al1": "4 Zr at 2.76 Å, 4 Al at 2.91 Å and 4 Si at 2.91 Å [cuboctahedron]", "Al2": "4 Si at 2.76 Å, 4 Zr at 2.91 Å and 4 Al at 2.91 Å [cuboctahedron]", "Si": "8 Al (4 at 2.76 and 4 at 2.91 Å) and 4 Zr at 2.91 Å [cuboctahedron]"}, "shortest_distances_of_other_pairs_Å": {"Zr–Zr": 3.9, "Si–Si": 3.9}, "lowest_mixture_of_other_formulas": [{"formula": "ZrAl3", "space_group": "I4/mmm", "share_of_atoms": 0.667, "formation_energy_eV_per_atom": -0.525, "structure_is_from": "the Materials Project"}, {"formula": "ZrSi2", "space_group": "Cmcm", "share_of_atoms": 0.25, "formation_energy_eV_per_atom": -0.658, "structure_is_from": "the Materials Project"}, {"formula": "Si", "share_of_atoms": 0.083}], "energy_above_that_mixture_meV_per_atom": 52}, "notes_on_the_results": {"notes": ["Another structure of this formula, one from Alexandria in space group I4/mmm, lies 10 meV per atom below the crystal. That structure has a formation energy of −0.472 eV per atom and 16.6 Å³ per atom, and is listed with 4 atoms in its primitive cell. On its own mesh of k-points, that structure's gap is zero in r²SCAN.", "No moments survive from a start with parallel spins.", "Its electrons could fill whole bands, but these overlap the next by at least 0.73 eV."]}, "run_times": {"relaxation_and_ground_state": ["The learned potential PET-MAD, first guess at the structure, which DFT may not use (4 atoms): 16 s on 4 vCPUs (AMD EPYC).", "r²SCAN single point, 3 runs (4 atoms): from 4 s (512 k-points, light settings) to 15 s (128 k-points, spin-polarised) on 4 vCPUs (Intel Xeon), summing to 25 s.", "r²SCAN relaxation, 2 runs (4 atoms, 5 steps): 12 s (600 k-points) and 28 s (3,200 k-points) on 4 vCPUs (Intel Xeon).", "r²SCAN single point with band energies (4 atoms, 800 k-points, bands at 278 k-points): 9 s on 4 vCPUs (Intel Xeon 6975P-C).", "Together these used 6.0 vCPU-minutes."]}}